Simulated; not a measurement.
{"formula": "YRh2Zn10", "space_group": "Fmmm", "property": "Bader charges", "method": {"name": "r²SCAN, with Bader's analysis of the density", "program": "our DFT code", "known_error": "In our tests on over 100 crystals, our DFT code's and VASP's mean charges of an element differed by 0.01 e in the median, and by about 0.3 e at most, in perchlorates, where our DFT code's match a calculation with all the electrons."}, "notes": ["Sites are numbered by element in the order of the structure's list, and are given only where an element's atoms differ by 0.05 e or more.", "A Bader charge is not an oxidation state: in a salt it's usually smaller, and in an alloy it also counts how the atoms share the space.", "Our own script averages the atoms' charges, and gives any maximum of the density on a bond between two like atoms of a non-metal or metalloid to those atoms.", "Electrons between the atoms, as in an electride, count as an atom's unless the density has a maximum there."], "structure": {"cell": {"a": 5.369, "b": 12.264, "c": 12.169}, "sites": [["Y", "4a", 0, 0, 0], ["Rh", "8d", 0.25, 0, 0.25], ["Zn", "8e", 0.25, 0.25, 0], ["Zn", "16m", 0, 0.1087, 0.3905], ["Zn", "16m", 0, 0.1691, 0.1792]], "relaxed_in": "r²SCAN", "starting_structure": "a calculated one from the Alexandria database"}, "values": {"mean_charges_e": {"Y": 1.71, "Rh": -0.78, "Zn": -0.01}, "charges_of_unlike_sites_e": {"Zn1": -0.2, "Zn2": 0.01, "Zn3": 0.06}, "mean_basin_volumes_Å3": {"Y": 15.8, "Rh": 17.9, "Zn": 14.9}}, "ground_state": {"method": "r²SCAN", "program": "our DFT code", "energy_above_hull_meV_per_atom": 96, "magnetic_order": "none"}, "run_times": {"this_property": ["Our DFT code, r²SCAN single point with Bader charges (13 atoms, 500 k-points): 26 s on 16 vCPUs (Intel Xeon)."]}}